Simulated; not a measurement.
{"formula": "LaBiS3", "space_group": "P2_1/c", "property": "refractive index and optical absorption", "method": {"name": "r²SCAN with spin–orbit coupling, by independent particles, with the shift that would give HSE06's gap without the coupling, and without excitons, local fields or phonons", "program": "dft", "known_error": "In our tests it missed 15 measured gaps of compounds of Tl, Pb or Bi by 0.4 eV on average, mostly too low, and eight refractive indices were 4% too high."}, "notes": ["Each transition is smeared by 0.1 eV, which limits how well an onset is placed.", "r²SCAN misplaces the f levels of La, so the transitions from or to them are unreliable.", "The remaining notes are on the crystal's structure and ground state.", "Without spin–orbit coupling, the gap in r²SCAN+rVV10 of a compound of Pb, Bi or Po can be far wider than the real one, as it is in PbTe and Bi₂Te₃.", "With spin–orbit coupling a gap in r²SCAN+rVV10 is usually too narrow, so it needn't be nearer the real one than the gap without."], "caution": "Some of these results are doubtful; see the notes after them.", "structure": {"cell": {"a": 7.402, "b": 7.248, "c": 9.728, "beta": 95.81}, "sites": [["La", "4e", 0.0598, 0.238, 0.1546], ["Bi", "4e", 0.424, 0.7226, 0.5875], ["S", "4e", 0.1135, 0.6219, 0.1086], ["S", "4e", 0.2208, 0.0476, 0.9313], ["S", "4e", 0.3479, 0.5238, 0.8017]], "relaxed_in": "r²SCAN+rVV10", "starting_structure": "a calculated one from the Alexandria database"}, "values": {"refractive_index_at_long_wavelengths": 3.02, "electronic_permittivity": 9.09, "refractive_index_at_589_nm": 3.85, "refractive_index_at_589_nm_by_polarisation": {"at 23° from c": 3.37, "along b": 4.07, "at 28° from a": 4.08}, "birefringence_at_long_wavelengths": 0.246, "birefringence_at_589_nm": 0.702, "abbe_number": null, "onset_of_direct_absorption_at_1_per_μm_eV": 2.01, "onset_above_band_gap_eV": 0.05, "onset_of_direct_absorption_at_10_per_μm_eV": 2.2, "direct_absorption_at_589_nm_per_μm": 4.0, "efficiency_of_an_ideal_solar_cell_0.5_μm_thick_by_direct_absorption_percent": 21.9}, "ground_state": {"method": "r²SCAN+rVV10", "program": "dft", "energy_above_hull_meV_per_atom": 86, "magnetic_order": "none"}, "notes_on_the_results": {"notes": ["Every transition is moved up by 0.37 eV, which without the coupling would make the least direct gap 2.31 eV, as in HSE06. The coupling narrows r²SCAN's least direct gap by 0.33 eV, to 1.61 eV, which the shift makes 1.98 eV. It narrows r²SCAN's band gap by 0.33 eV, and the same change turns the 2.29 eV in HSE06 into 1.96 eV.", "The absorption at 589 nm is rough: near that height above the edge, a sum on this k-mesh without the coupling is up to 50% off the converged absorption. The absorption that is given below without the coupling is the converged one.", "Some polarisation reaches 1 per μm at 2.00 eV, and at 2.09 eV all of them do, a spread of 0.09 eV. The first polarisation lies at 30° from a and the last at 21° from c, 87° apart.", "Up to 9 eV, the mean ε₂, smoothed by 0.1 eV, has a peak of 12 at 3.9 eV.", "Light of 589 nm lies above the direct gap, so the index there is the real part of a complex one, which we haven't tested and which can change fast with the wavelength. The mean index rises by 0.1091 from 656 to 486 nm, for an Abbe number of 26.2, which doesn't count, since the crystal absorbs at or near those wavelengths.", "Sunlight (AM1.5G) offers 15.5 mA/cm² above the band gap of 1.96 eV, of which a film 500 nm thick on a mirror, with no reflection at its front, absorbs 14.4. With only the radiative loss of a perfect absorber with that gap, a film's efficiency would be 21.9%.", "Without the coupling, by the same functional and shift, absorption would reach 1 per μm at 2.49 eV, which is 0.20 eV above its band gap of 2.29 eV; the spread between polarisations would be 0.10 eV; the index at 589 nm would be 3.29; a film's efficiency would be 12.4%.", "The remaining notes are on the crystal's structure and ground state.", "The crystal lies 86 meV per atom above another structure of this formula, one built by analogy with a form of LaTmS₃, in space group P2_1/m."]}, "run_times": {"this_property": ["r²SCAN single point (20 atoms, 24 k-points): 16 s on 4 vCPUs (Intel Xeon).", "r²SCAN single point (20 atoms, 72 k-points): 18 s on 16 vCPUs (Intel Xeon).", "r²SCAN single point with band energies, 4 runs (20 atoms, 24 k-points): from 10 s (bands at 17 k-points) to 30 s (bands at 68 k-points) on 16 vCPUs, summing to 73 s.", "HSE06 single point with band energies (20 atoms, 24 k-points, bands at 7 k-points): 34 s on 32 vCPUs (Intel Xeon).", "r²SCAN+SOC single point with band energies (20 atoms, 24 k-points, with a search for the band edges over many further k-points): 38 s on 16 vCPUs (Intel Xeon).", "r²SCAN+SOC single point with independent-particle optics (20 atoms, 54 k-points, 432-point k-mesh for the optics, 460 bands): 15 min on 16 vCPUs (Intel Xeon).", "r²SCAN single point with independent-particle optics (20 atoms, 54 k-points, 432-point k-mesh for the optics, 230 bands): 2.0 min on 16 vCPUs (Intel Xeon).", "r²SCAN single point with independent-particle optics (20 atoms, 36 k-points, 18-point k-mesh for the optics, 230 bands, k·p interpolation between the k-points): 2.6 min on 4 vCPUs (Intel Xeon).", "Together these used 5.6 vCPU-hours."]}}